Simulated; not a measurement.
{"material": "amorphous Fe₆₅B₂₄Ni₁₁", "nominal_atomic_percent": {"B": 24.0, "Fe": 65.0, "Ni": 11.0}, "how_its_cells_were_made": "The learned potential PET-OMat-S 1.0 cooled 4 melts of about 100 atoms (starting temperature 2600 to 2900 K) at 72 to 80 K/ps, with its pressure corrected to DFT's, to 45% of their starting temperature, and then to 300 K in a few ps. VASP, in r²SCAN at one k-point, with collinear spin from a ferromagnetic start, then relaxed each glass's atoms and volume at 0 K. So fast a quench leaves more disorder than a real glass has, and the composition may really crystallise or unmix.", "cell": "Number 1 of 4. One cell's values scatter about the glass's.", "atoms_in_the_cell": {"B": 24, "Fe": 65, "Ni": 11}, "structure": {"method": "A learned potential's quench, relaxed in r²SCAN by VASP.", "cubic_cell_side_angstrom": 10.041, "positions_angstrom": {"B": [[2.49, 5.68, 1.47], [1.99, 8.52, 8.55], [5.97, 0.3, 4.74], [9.39, 6.6, 3.86], [6.35, 0.15, 0.58], [4.88, 2.48, 3.05], [4.06, 7.64, 0.53], [5.49, 7.43, 1.92], [8.68, 0.31, 2.74], [1.22, 5.83, 0.26], [6.97, 9.01, 5.42], [8.79, 7.06, 2.16], [2.6, 1.96, 5.45], [9.05, 8.36, 7.98], [4.07, 4.72, 8.6], [0.37, 5.1, 3.83], [9.13, 1.68, 5.99], [7.64, 4.0, 0.92], [2.48, 7.4, 7.27], [9.19, 5.45, 7.25], [2.53, 2.32, 1.0], [4.35, 5.48, 5.39], [7.71, 3.33, 4.04], [3.46, 8.92, 3.9]], "Fe": [[7.25, 6.78, 3.51], [9.96, 3.49, 6.84], [6.34, 4.71, 4.73], [0.69, 4.58, 8.72], [5.27, 0.39, 8.81], [8.8, 9.73, 6.51], [2.78, 0.3, 7.72], [2.67, 4.16, 9.99], [8.69, 0.54, 0.66], [5.94, 2.36, 4.78], [7.69, 3.14, 6.19], [3.23, 7.34, 5.25], [2.38, 9.96, 5.26], [6.43, 0.91, 2.61], [1.54, 3.88, 5.13], [0.81, 6.24, 5.86], [6.1, 8.07, 9.95], [4.66, 9.2, 6.12], [1.85, 8.06, 0.63], [0.86, 1.22, 6.7], [7.0, 2.1, 0.23], [6.54, 8.21, 7.42], [8.45, 2.38, 2.31], [1.04, 3.91, 1.91], [2.92, 6.41, 9.18], [9.76, 2.87, 4.2], [4.49, 5.75, 1.04], [1.3, 8.09, 3.91], [1.22, 2.13, 9.26], [7.64, 9.69, 8.9], [7.38, 8.72, 1.83], [4.6, 9.39, 1.45], [4.59, 1.77, 1.13], [6.98, 6.03, 1.09], [3.89, 2.37, 8.97], [0.64, 1.35, 1.68], [5.91, 7.04, 5.4], [3.32, 7.46, 2.48], [4.05, 8.46, 8.72], [0.28, 0.45, 4.23], [4.14, 0.84, 3.94], [8.6, 4.81, 2.69], [3.58, 3.81, 2.2], [9.14, 7.94, 0.21], [6.7, 0.69, 6.7], [2.66, 0.29, 0.09], [2.49, 5.51, 3.73], [0.32, 9.77, 8.85], [4.92, 5.92, 3.37], [8.8, 1.75, 8.23], [8.58, 7.29, 6.1], [2.65, 5.23, 6.85], [7.94, 4.24, 8.77], [0.53, 6.93, 8.38], [3.9, 3.54, 4.7], [7.92, 1.07, 4.51], [0.9, 8.66, 6.59], [5.53, 3.93, 10.04], [6.26, 2.55, 8.02], [0.72, 6.45, 2.23], [8.67, 8.65, 4.08], [9.25, 5.5, 0.45], [5.46, 8.59, 3.68], [6.97, 5.48, 6.85], [4.5, 6.66, 7.19]], "Ni": [[2.13, 2.1, 3.44], [8.06, 6.7, 8.59], [6.26, 3.72, 2.43], [9.35, 3.04, 0.25], [8.81, 5.03, 5.14], [0.04, 9.01, 2.05], [2.33, 9.87, 2.53], [4.92, 4.09, 6.89], [2.44, 2.95, 7.23], [5.79, 5.93, 8.87], [4.37, 1.64, 6.49]]}}, "density": {"method": "The volume that VASP's r²SCAN gave after the learned potential's quench.", "known_error": "Against 31 measured amorphous metals it was 3% high on average, and its root-mean-square error in a change was 9%.", "g_per_cm3": 7.44}}